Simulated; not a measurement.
{"material": "amorphous Sr₀.₇Ta₀.₃O₁.₄₅ on 4H-SiC", "family": "amorphous insulators on GaN and silicon carbide", "design": {"channel": "4H-SiC", "host": "Sr", "guest": "Ta", "share": 0.3, "nitrogen": 0}, "what": "one cell of amorphous Sr₀.₇Ta₀.₃O₁.₄₅", "formula": "Sr28Ta12O58", "method": "Quenched from the melt with the learned potential PET-MAD, which also gave the vibrations, and relaxed with its cell in r²SCAN (our DFT code). The gap with vibrations is from one snapshot, so its difference from the gap at rest is noisy. A gap is at Γ. It passes over one filled level for every 20 anions, and up to as many empty ones that are spread over fewer than ten atoms. Our DFT code is version 0.2.0, and VASP is version 6.6.1, in our patched build r10. PET-MAD gives forces in two ways, as the gradient of its energy and by a quicker direct prediction, which needn't agree with it. This cell was quenched with the gradient, and the glasses in the method's own check against measurements with the direct forces. The optical permittivity is from r²SCAN in VASP.", "check_against_measurements": {"summary": "Barriers for holes were compared with 18 photoemission values from three groups, mostly of simple oxides on GaN. A change of insulator within one group's values was 0.63 eV off, against 1.03 eV for predicting no change, but among the metal oxides alone it was hardly better than predicting no change. Barriers for electrons failed the same check (1.6 eV off, no better than no change), and oxynitrides, the interface's own dipole and the other properties are unchecked.", "properties": {"barrier for holes": {"bar": "missed, with an error in a change of 0.63 eV, where 0.5 was allowed and predicting no change gives 1.03", "least_change_taken_as_resolved": "0.65 eV"}}, "failed": {"barrier for electrons": "an error in a change of 1.63 eV, against a bar of 0.50 and 1.60 for predicting no change"}}, "known_limit": "Against 12 measured cases on GaN and SiC, ten of this method's conduction edges were within about 0.8 eV, as often high as low. MgO's was about 3 eV too low, and that of an oxide of Al and Ti 1.5 eV too high. So a change in the barrier for electrons between insulators was no better than predicting none.", "caveats": ["By our own rule, a cell is partly crystallised if its cations' strongest Bragg peak is over half a perfect crystal's. Glassy ones have 0.15 to 0.4 of it, and some lie between.", "The hybrid's gaps of these glasses can miss those of real films by about 2 eV either way. Silica's is 9.9 eV against a measured 8.9 (Afanas'ev and Stesmans, 2000), and MgO's barriers on GaN are 2.3 eV for holes and 0.1 for electrons, against a measured 1.2 and 2.8 (Supardan and colleagues, 2019)."], "quench_ps": 13.8, "partly_crystallised": false, "density_g_cm3": 5.575, "optical_permittivity_zz": 3.352, "gap_ev": {"r2scan": 3.483, "hse06": 4.424, "dielectric_dependent_pbe0": 5.568, "dielectric_dependent_pbe0_with_vibrations": 5.355}, "cations": {"Sr": {"anions_around": 6.25, "median_bond_angstrom": 2.545}, "Ta": {"anions_around": 5.333, "median_bond_angstrom": 1.934}}, "largest_force_left_ev_angstrom": 0.017, "structure_from_learned_potential": {"lattice_angstrom": [[11.922, 0.0, 0.0], [0.0, 11.922, 0.0], [0.0, 0.0, 11.922]], "sites_fractional": [["O", 0.5429, 0.5853, 0.1728], ["O", 0.6593, 0.0365, 0.0951], ["O", 0.7932, 0.9772, 0.2878], ["O", 0.7429, 0.8161, 0.0805], ["Sr", 0.0557, 0.5035, 0.4741], ["Ta", 0.5739, 0.4243, 0.1395], ["O", 0.5369, 0.919, 0.2341], ["Sr", 0.0152, 0.0549, 0.2322], ["Sr", 0.3446, 0.6928, 0.7313], ["O", 0.2324, 0.1223, 0.9126], ["O", 0.1804, 0.5151, 0.3285], ["Sr", 0.8645, 0.9693, 0.9815], ["O", 0.9105, 0.4397, 0.046], ["O", 0.8723, 0.4004, 0.4642], ["O", 0.7621, 0.9399, 0.5129], ["Sr", 0.5807, 0.9275, 0.7994], ["Ta", 0.7676, 0.083, 0.4421], ["O", 0.389, 0.9613, 0.465], ["Sr", 0.0568, 0.4671, 0.1835], ["Ta", 0.9403, 0.2604, 0.435], ["O", 0.3434, 0.9363, 0.8018], ["O", 0.8125, 0.1831, 0.5594], ["Sr", 0.1653, 0.9134, 0.9099], ["O", 0.4822, 0.8348, 0.6391], ["Sr", 0.3578, 0.2708, 0.0319], ["Sr", 0.6925, 0.2108, 0.8926], ["Ta", 0.6929, 0.6713, 0.699], ["O", 0.6391, 0.2832, 0.0862], ["Sr", 0.5283, 0.6645, 0.9891], ["O", 0.9727, 0.6683, 0.2437], ["O", 0.2548, 0.756, 0.2318], ["Ta", 0.5104, 0.0128, 0.0523], ["Ta", 0.3666, 0.9417, 0.6197], ["Sr", 0.9804, 0.744, 0.7449], ["Sr", 0.322, 0.9564, 0.274], ["Sr", 0.5103, 0.4343, 0.8113], ["Ta", 0.1694, 0.5895, 0.9261], ["O", 0.9888, 0.8382, 0.5717], ["Sr", 0.889, 0.8104, 0.4119], ["O", 0.3896, 0.4992, 0.6774], ["O", 0.1941, 0.3331, 0.118], ["Ta", 0.3864, 0.4837, 0.521], ["Sr", 0.8312, 0.2853, 0.1572], ["Sr", 0.2208, 0.281, 0.3266], ["Sr", 0.2368, 0.7133, 0.4421], ["O", 0.0802, 0.8516, 0.3303], ["O", 0.3289, 0.3383, 0.5001], ["O", 0.623, 0.2999, 0.7318], ["O", 0.5612, 0.6498, 0.7822], ["O", 0.0674, 0.2956, 0.5231], ["O", 0.3258, 0.6066, 0.9363], ["O", 0.539, 0.4353, 0.514], ["O", 0.2237, 0.5543, 0.5644], ["O", 0.6098, 0.0975, 0.4406], ["O", 0.4859, 0.4401, 0.007], ["Sr", 0.5796, 0.1789, 0.2595], ["Sr", 0.5123, 0.2304, 0.5829], ["O", 0.9892, 0.9224, 0.8332], ["O", 0.4134, 0.0938, 0.1473], ["Sr", 0.3315, 0.5635, 0.2032], ["O", 0.4713, 0.0634, 0.6861], ["O", 0.3706, 0.2649, 0.7863], ["O", 0.4104, 0.6034, 0.4134], ["O", 0.8621, 0.3535, 0.8355], ["Ta", 0.0971, 0.7625, 0.1983], ["Ta", 0.343, 0.1078, 0.7978], ["O", 0.7434, 0.035, 0.8362], ["O", 0.9482, 0.0882, 0.4304], ["O", 0.7546, 0.8043, 0.7428], ["O", 0.467, 0.3579, 0.2329], ["O", 0.0645, 0.8767, 0.0975], ["O", 0.6737, 0.6785, 0.545], ["O", 0.8029, 0.5622, 0.7338], ["O", 0.785, 0.2057, 0.334], ["O", 0.1374, 0.6282, 0.0803], ["O", 0.9825, 0.5947, 0.8926], ["Sr", 0.07, 0.2626, 0.9668], ["Sr", 0.2159, 0.3579, 0.6829], ["O", 0.2475, 0.8396, 0.6042], ["O", 0.7122, 0.4528, 0.2236], ["O", 0.491, 0.8695, 0.9979], ["O", 0.1875, 0.0855, 0.3287], ["Sr", 0.117, 0.9941, 0.5061], ["O", 0.9413, 0.1426, 0.0606], ["Sr", 0.6172, 0.5645, 0.3788], ["Sr", 0.58, 0.8643, 0.4641], ["Ta", 0.8612, 0.4942, 0.906], ["Sr", 0.793, 0.6248, 0.147], ["O", 0.4839, 0.0985, 0.9214], ["O", 0.2565, 0.0851, 0.6622], ["O", 0.0035, 0.2898, 0.2943], ["O", 0.1588, 0.443, 0.8672], ["Sr", 0.8663, 0.9874, 0.6873], ["O", 0.7252, 0.5538, 0.9606], ["O", 0.1632, 0.7119, 0.8276], ["Ta", 0.6899, 0.8855, 0.2092], ["Sr", 0.7789, 0.3707, 0.6445], ["O", 0.7031, 0.7598, 0.3044]]}, "structure_after_r2scan": {"lattice_angstrom": [[11.548, -0.128, 0.31], [-0.128, 11.545, -0.419], [0.31, -0.419, 12.431]], "sites_fractional": [["O", 0.5445, 0.5768, 0.1409], ["O", 0.6811, 0.0212, 0.1413], ["O", 0.7995, 0.9598, 0.3071], ["O", 0.7326, 0.7925, 0.0905], ["Sr", 0.0826, 0.48, 0.4834], ["Ta", 0.5681, 0.4156, 0.1225], ["O", 0.5344, 0.8718, 0.2671], ["Sr", 0.017, 0.052, 0.2369], ["Sr", 0.3495, 0.687, 0.7129], ["O", 0.2276, 0.1483, 0.8969], ["O", 0.1916, 0.5289, 0.3289], ["Sr", 0.8596, 0.955, 0.9856], ["O", 0.9152, 0.4348, 0.0479], ["O", 0.84, 0.4155, 0.4645], ["O", 0.7407, 0.9329, 0.5217], ["Sr", 0.5625, 0.9287, 0.7916], ["Ta", 0.7462, 0.066, 0.4434], ["O", 0.3453, 0.9275, 0.4647], ["Sr", 0.0466, 0.4705, 0.2003], ["Ta", 0.9097, 0.2649, 0.4352], ["O", 0.3373, 0.9502, 0.7973], ["O", 0.7669, 0.1878, 0.5556], ["Sr", 0.162, 0.9372, 0.9166], ["O", 0.468, 0.8342, 0.6326], ["Sr", 0.3538, 0.2505, 0.0413], ["Sr", 0.6698, 0.2634, 0.8858], ["Ta", 0.7086, 0.672, 0.7113], ["O", 0.6291, 0.2441, 0.0849], ["Sr", 0.558, 0.6962, 0.992], ["O", 0.9699, 0.6701, 0.2423], ["O", 0.2598, 0.7627, 0.2259], ["Ta", 0.5726, 0.0544, 0.0374], ["Ta", 0.3442, 0.9419, 0.6187], ["Sr", 0.0324, 0.7529, 0.7252], ["Sr", 0.3472, 0.9599, 0.2611], ["Sr", 0.4658, 0.4544, 0.8138], ["Ta", 0.1818, 0.5925, 0.9322], ["O", 0.9897, 0.8529, 0.5691], ["Sr", 0.8873, 0.8008, 0.4142], ["O", 0.4324, 0.4971, 0.6344], ["O", 0.1873, 0.3483, 0.1125], ["Ta", 0.3738, 0.4843, 0.5009], ["Sr", 0.8203, 0.2526, 0.1535], ["Sr", 0.2373, 0.2939, 0.3011], ["Sr", 0.2444, 0.7278, 0.4324], ["O", 0.0759, 0.8634, 0.3267], ["O", 0.2565, 0.3593, 0.4935], ["O", 0.6292, 0.352, 0.7298], ["O", 0.5669, 0.662, 0.7911], ["O", 0.0047, 0.2957, 0.5595], ["O", 0.3441, 0.596, 0.9523], ["O", 0.4954, 0.3747, 0.4388], ["O", 0.2376, 0.583, 0.5647], ["O", 0.5889, 0.0833, 0.4262], ["O", 0.5142, 0.3902, 0.9816], ["Sr", 0.5628, 0.2139, 0.2894], ["Sr", 0.5336, 0.2423, 0.5913], ["O", 0.9863, 0.9289, 0.8274], ["O", 0.4459, 0.1003, 0.14], ["Sr", 0.327, 0.5649, 0.175], ["O", 0.4736, 0.0653, 0.6753], ["O", 0.3733, 0.2737, 0.7479], ["O", 0.4366, 0.6147, 0.4266], ["O", 0.885, 0.3507, 0.8388], ["Ta", 0.0991, 0.7662, 0.1966], ["Ta", 0.3601, 0.122, 0.7979], ["O", 0.6936, 0.0596, 0.918], ["O", 0.9351, 0.0927, 0.4362], ["O", 0.7521, 0.8228, 0.7478], ["O", 0.4383, 0.3664, 0.2021], ["O", 0.0675, 0.8758, 0.1], ["O", 0.6948, 0.6545, 0.5635], ["O", 0.8285, 0.5776, 0.7531], ["O", 0.7793, 0.205, 0.3394], ["O", 0.141, 0.6223, 0.0852], ["O", 0.9966, 0.6092, 0.9099], ["Sr", 0.0654, 0.2718, 0.9666], ["Sr", 0.1894, 0.301, 0.6721], ["O", 0.2274, 0.829, 0.6313], ["O", 0.698, 0.4256, 0.2188], ["O", 0.5221, 0.9064, 0.9919], ["O", 0.2, 0.096, 0.3137], ["Sr", 0.1229, 0.0137, 0.4831], ["O", 0.9591, 0.1266, 0.0654], ["Sr", 0.6575, 0.5116, 0.408], ["Sr", 0.5598, 0.8064, 0.4583], ["Ta", 0.8778, 0.4972, 0.9158], ["Sr", 0.788, 0.6093, 0.1558], ["O", 0.4751, 0.129, 0.9064], ["O", 0.2491, 0.0865, 0.6525], ["O", 0.0131, 0.3037, 0.3217], ["O", 0.1714, 0.4483, 0.8531], ["Sr", 0.8739, 0.9815, 0.6758], ["O", 0.731, 0.5434, 0.9681], ["O", 0.1898, 0.721, 0.8485], ["Ta", 0.6878, 0.8698, 0.2239], ["Sr", 0.8161, 0.3784, 0.66], ["O", 0.7139, 0.7371, 0.3087]]}, "run_times": ["r²SCAN and HSE06 on the channel's crystal in our DFT code (8 atoms): 8 s on 16 vCPUs (Intel Xeon).", "melt and quench of the insulator on the channel with PET-MAD, 10 runs (278 atoms): 995 to 1,863 s each on 16 vCPUs (AMD EPYC).", "r²SCAN relaxation of the stack in our DFT code, 10 runs (374 atoms): 281 to 1,014 s each on 16 vCPUs (AMD EPYC, Intel Xeon).", "melt, quench and vibrations of the glass with PET-MAD, on its energy's gradient, 6 runs (98 atoms): 3,534 to 4,335 s each on 4 vCPUs (AMD EPYC).", "r²SCAN relaxation of the glass in our DFT code, 6 runs (98 atoms): 167 to 680 s each on 16 vCPUs (AMD EPYC, Intel Xeon).", "levels of the glass in our DFT code, once with HSE06 and twice with dielectric-dependent PBE0, 6 runs (98 atoms): 244 to 794 s each on 16 vCPUs (AMD EPYC, Intel Xeon)."]}